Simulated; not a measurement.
{"formula": "Ca2ZnF6", "space_group": "P2_1/c", "property": "elastic stiffness", "method": {"name": "r²SCAN, from the stresses under strains of about 1% with the atoms relaxed, at 0 K", "program": "dft", "known_error": "In our tests of r²SCAN on semiconductors and insulators without moments, the bulk modulus was typically 6% from the measured one (167 crystals), and the shear modulus 4%, mostly too high (57)."}, "notes": ["The constants are the independent ones, in Voigt's notation, with x along a and y in the plane of a and b.", "The first three moduli are a polycrystal's, as Hill's means of Reuss's and Voigt's bounds, and they give the sound speeds and the Debye temperature. The hydrostatic bulk modulus is a single crystal's, in the limit of zero pressure. The minimum conductivity is Cahill's estimate of what vibrations alone would carry in the same solid fully disordered, at high temperature, and isn't the crystal's.", "An elastically stable crystal can still have unstable vibrations.", "The remaining notes are on the crystal's structure and ground state.", "The gap of a halide in r²SCAN is typically 25 to 35% too narrow, by our tests."], "caution": "Some of these results are doubtful; see the notes after them.", "structure": {"cell": {"a": 5.456, "b": 5.793, "c": 8.961, "beta": 119.14}, "sites": [["Ca", "4e", 0.3095, 0.0907, 0.767], ["Zn", "2a", 0, 0, 0], ["F", "4e", 0.0593, 0.083, 0.2282], ["F", "4e", 0.2621, 0.7176, 0.0989], ["F", "4e", 0.355, 0.1728, 0.0538]], "relaxed_in": "r²SCAN", "starting_structure": "a calculated one from the Alexandria database"}, "values": {"bulk_modulus_GPa": 38.1, "shear_modulus_GPa": 24.0, "young_modulus_GPa": 59.4, "poisson_ratio": 0.24, "elastically_stable": true, "elastic_constants_GPa": {"C11": 80.1, "C12": 46.1, "C13": 7.6, "C22": 96.1, "C23": 33.2, "C33": 48.9, "C44": 27.1, "C55": 21.7, "C66": 38.8, "C15": -10.7, "C25": 2.4, "C35": -2.2, "C46": 3.8}, "density_g_per_cm3": 3.48, "hydrostatic_bulk_modulus_GPa": 31.8, "bulk_modulus_bounds_GPa": [31.8, 44.3], "shear_modulus_bounds_GPa": [21.2, 26.7], "universal_anisotropy_index": 1.7, "bulk_over_shear_modulus": 1.59, "young_moduli_along_x_y_z_GPa": [48.8, 48.1, 35.1], "linear_compressibilities_along_x_y_z_per_TPa": [14.0, -3.92, 21.4], "longitudinal_sound_speed_km_per_s": 4.48, "transverse_sound_speed_km_per_s": 2.62, "mean_sound_speed_km_per_s": 2.91, "debye_temperature_K": 361, "minimum_lattice_thermal_conductivity_W_per_m_K": 0.94}, "ground_state": {"method": "r²SCAN", "program": "dft", "energy_above_hull_meV_per_atom": 76, "magnetic_order": "none"}, "notes_on_the_results": {"notes": ["The crystal is so anisotropic that its polycrystal's bulk modulus, and what follows from that, is only a rough guide."]}, "run_times": {"this_property": ["r²SCAN relaxation in a fixed cell for the elastic constants, 9 runs (18 atoms, 80 k-points): from 8 s (1 step) to 16 s (4 steps) on 16 vCPUs, summing to 1.9 min."]}}